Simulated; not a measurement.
{"formula": "GaP", "space_group": "F-43m", "property": "the gap, split-off energies, and Rashba and valley splittings of an insulator", "method": {"name": "a study of the band edges with spin–orbit coupling, starting from the crystal as relaxed in r²SCAN", "program": "dft", "settings": {"functional": "r2SCAN"}, "run_in": "r²SCAN with spin–orbit coupling", "as_run": ["The DFT code calculated the crystal again in r²SCAN with spin–orbit coupling, self-consistently and with no atom moved."], "in_general": "The DFT code finds the band edges self-consistently with spin–orbit coupling, on the ground state's structure. A Rashba or other linear coefficient is half the slope at which the spins' branches part, from where time reversal joins them. In r²SCAN, split-off energies lie typically 5% under the measurements in Carrier and Wei (arXiv:cond-mat/0403409). One giant Rashba splitting matches Sakano's photoemission (arXiv:1205.3005). The gaps are too narrow. The DFT code gives the levels and spins. Our own scripts take their differences and slopes, and take the crystal field out of a split-off energy by Hopfield's model."}, "notes": ["The DFT code calculated the crystal again in r²SCAN with spin–orbit coupling, self-consistently and with no atom moved."], "structure": {"cell": {"a": 5.451}, "sites": [["Ga", "4a", 0, 0, 0], ["P", "4c", 0.25, 0.25, 0.25]], "relaxed_in": "r²SCAN", "starting_structure": "a measured one from the Crystallography Open Database"}, "values": {"band_gap_with_spin–orbit_coupling_in_r²SCAN_in_eV": 1.81, "split-off_energy_of_the_valence_edge_in_r²SCAN_in_eV": 0.081, "spin_splitting_at_the_valence_edge_in_r²SCAN_in_meV": 0, "linear_coefficient_of_the_valence_edge's_spin_splitting_in_r²SCAN_in_eV_Å": null, "share_of_Rashba's_pattern_in_the_valence_edge's_spins_in_r²SCAN_in_%": null, "share_of_the_valence_edge's_spins_on_one_axis_in_r²SCAN_in_%": null, "overall_share_of_the_valence_edge's_spins_on_one_axis_in_r²SCAN_in_%": null, "split-off_energy_of_the_conduction_edge_in_r²SCAN_in_eV": null, "spin_splitting_at_the_conduction_edge_in_r²SCAN_in_meV": 0, "linear_coefficient_of_the_conduction_edge's_spin_splitting_in_r²SCAN_in_eV_Å": null, "share_of_Rashba's_pattern_in_the_conduction_edge's_spins_in_r²SCAN_in_%": null, "share_of_the_conduction_edge's_spins_on_one_axis_in_r²SCAN_in_%": null, "overall_share_of_the_conduction_edge's_spins_on_one_axis_in_r²SCAN_in_%": null, "valley_splitting_of_the_valence_edge_in_r²SCAN_in_meV": 0}, "notes_on_the_results": {"notes": ["Band gap with the coupling: 1.81 eV, indirect, from Γ to a point near k = (0.85, 0, 0), against 1.84 eV without it. Here k is in the reciprocal axes of the conventional cell.", "Without the coupling, the valence edge at Γ is a threefold level. With it, the edge there is fourfold, counting spins, and a twofold level lies 81 meV lower, which is the split-off energy.", "Without the coupling, the conduction edge isn't a threefold level that lies clear of the other bands, so it gets no split-off energy.", "Spins at the valence edge: the band's two branches lie within 1 meV of each other. At Γ the level is fourfold, or nearly, so no one linear coefficient describes it.", "Spins at the conduction edge: the band's two branches lie within 1 meV of each other. The edge lies 0.174 Å⁻¹ from X, where time reversal makes them meet, and 65 meV lower than the band there. That is more than the splitting, so the edge has been moved by something else, and no linear coefficient describes it. Close to X the band's branches part by 2αk, with α of 0.07 eV Å across [1 0 0] and next to nothing along it, which doesn't count as the edge's."]}, "run_times": {"this_calculation": ["r²SCAN+SOC single point with band energies (2 atoms, 6×6×6 k-mesh, with a search for the band edges over many further k-points): 10 s on 4 vCPUs (Intel Xeon)."]}}